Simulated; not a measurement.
{"material": "Al0.75Sc0.25N with O on 6.25% of the anion sites and compensating vacancies on 2.08% of the cation sites, stress-free", "series": ["Wurtzites with 3 O on anion sites and 1 cation vacancy, in a cell of 48 formula units, stress-free: the host changes", "Al0.75Sc0.25N with 3n O on anion sites and n cation vacancies, in a cell of 48 formula units, stress-free: the number n changes"], "method": "Plane-wave PAW DFT in our DFT code, with static nuclei, in a neutral periodic cell of 48 formula units, Al35Sc12N45O3. Structures were searched with the learned potential PET-MAD, which also proposed the steps, and relaxed on r²SCAN+rVV10's forces at the k-point (¼, ¼, ¼). Values in r²SCAN, PBEsol and LDA are each relaxed again in that functional, on its own lattice, and HSE06's are single points on the r²SCAN+rVV10 structures. Energies, gaps and charges are taken on four k-points that include Γ, after a search for lower electronic states, which also tries spin in the main method, and in the others if the gap is narrow. A gap is between the last filled and the first empty level there, a defect's included. The smooth cutoff is centred at 570 eV, or 510 eV in HSE06. The cell's size and c/a are free, and it keeps its hexagonal shape. The cations are in one fixed quasi-random arrangement. VASP 6.6.1 repeated the r²SCAN+rVV10 points at (¼, ¼, ¼) and 600 eV. Coordinations are Hoppe's effective ones, with their weighted bond lengths. The dopants' and vacancies' sites aren't searched again in the reversed state, so it can differ in energy. Uniform reversal is a climbing elastic band on which the columns of atoms along c are held in step. The atoms are otherwise free. A barrier is its top over the starting state. That top wasn't tested for a second unstable direction, so a lower way may lie beside it. The polarisation is half the charge that a reversal moves along c, by Berry phases. Those phases, and the images' and the reversed state's energies, are at (¼, ¼, ¼). The steepest slope is the field along c at which the band's own path would run downhill throughout. Nothing is relaxed in a field, so it only estimates the intrinsic coercive field. Real films switch by nuclei and moving walls, at lower fields. The free path holds no atoms, and its barrier depends on the cell's size. It was searched with PET-MAD, on which its way between the saddles rests. The other methods have only the saddle that is highest in the main one.", "known_errors": ["The checks against measurements give mean differences, for r²SCAN+rVV10 unless another method is named. Our marks were set beforehand. A value's is in brackets, and changes between compositions or stresses have to be within 50% of their size, with 80% going the right way.", "The polarisation, against the remanent one of AlScN, AlBN, AlYN, AlGdN, GaScN and ZnMgO films: 7% off on 15 values (mark 10%); the changes are 37% off; 6 of 6 go the right way. This met our marks.", "The steepest slope of a uniform reversal's energy against its polarisation, in stress-free cells, against alloy films' coercive fields: 4.0 times as large on 9 values (mark 50%). This missed our marks. In clamped AlScN it's 6 times. Films switch by nuclei and moving walls.", "That slope's relative changes, against those of coercive fields: the changes are 39% off; 12 of 14 go the right way. This met our marks.", "Barriers have no measured values. Other dopants weren't checked, nor the effects of vacancies.", "VASP's r²SCAN+rVV10 differs by 1% on 6 barriers (of 228 meV per formula unit on average).", "In undoped crystals, on 24 barriers (of 409 meV per formula unit on average), the differences from the RPA are 3% for r²SCAN+rVV10, 4% for r²SCAN, 8% for PBEsol, 4% for LDA and 2% for HSE06.", "The free path is searched twice, the second time harder, and the lower sound one is kept. ", "Our DFT code warns that the Berry phases' mesh is coarse, but 2×2×4 k-points changed 7 polarisations by 0.2% at most.", "Another quasi-random arrangement of the dopants changed 12 uniform barriers by 4% on average, and 19 meV per formula unit at most."], "starting_state": {"r²SCAN+rVV10": {"a_A": 3.221, "c_A": 4.999, "c_over_a": 1.552, "mean_u": 0.3931, "least_and_most_buckling_of_a_column_A": [0.07, 0.65], "volume_per_cation_site_A3": 22.46, "by_element": {"Al": {"coordination": 4.0, "bond_A": 1.895, "bader_charge_e": 2.5}, "Sc": {"coordination": 4.1, "bond_A": 2.073, "bader_charge_e": 1.9}, "N": {"coordination": 3.8, "bond_A": 1.927, "bader_charge_e": -2.34}, "O": {"coordination": 2.8, "bond_A": 1.873, "bader_charge_e": -1.59}}}, "gap_eV": {"r²SCAN+rVV10": 3.73, "HSE06": 4.62}}, "uniform_reversal": {"by the layered hexagonal structure": {"motion": "Each buckled layer flattens, and buckles the other way.", "barrier_meV_per_formula_unit": {"r²SCAN+rVV10": 124.4, "r²SCAN": 134.2, "PBEsol": 92.5, "LDA": 86.4, "HSE06": 124.5, "r²SCAN+rVV10 in VASP": 123.5}, "polarisation_uC_per_cm2": {"r²SCAN+rVV10": 112.6, "r²SCAN": 112.9, "PBEsol": 111.5, "LDA": 112.6}, "steepest_slope_as_a_field_there_and_back_MV_per_cm": {"r²SCAN+rVV10": [19.3, 17.1], "r²SCAN": [20.5, 18.3], "PBEsol": [15.2, 13.5], "LDA": [14.9, 13.0]}, "reversed_state's_energy_meV_per_formula_unit": {"r²SCAN+rVV10": 10.7, "r²SCAN": 10.7, "PBEsol": 9.2, "LDA": 9.3}, "r²SCAN+rVV10": {"anions'_mean_travel_against_the_cations_A": 1.078, "effective_charge_of_an_anion_over_that_travel_e": -2.93, "images": {"charge_switched_uC_per_cm2": [0.0, 7.0, 16.8, 31.3, 52.0, 79.9, 115.7, 144.6, 172.7, 193.7, 208.4, 218.4, 225.3], "energy_meV_per_formula_unit": [0.0, 8.8, 33.8, 71.5, 108.5, 124.1, 119.1, 123.6, 109.1, 75.0, 40.9, 18.5, 10.7], "largest_force_left_eV_per_A": 0.06}}, "top": {"r²SCAN+rVV10": {"a_A": 3.371, "c_A": 4.337, "c_over_a": 1.287, "mean_u": 0.4717, "least_and_most_buckling_of_a_column_A": [0.01, 0.15], "volume_per_cation_site_A3": 21.34, "by_element": {"Al": {"coordination": 4.2, "bond_A": 1.938, "bader_charge_e": 2.52}, "Sc": {"coordination": 4.7, "bond_A": 2.094, "bader_charge_e": 1.89}, "N": {"coordination": 4.2, "bond_A": 1.972, "bader_charge_e": -2.35}, "O": {"coordination": 3.0, "bond_A": 1.92, "bader_charge_e": -1.61}}}, "gap_eV": {"r²SCAN+rVV10": 2.54, "HSE06": 3.42}}}}, "lowest_free_path_found": {"search": "PET-MAD relaxed 10 paths, towards 1 reversed state. The one that was kept, by its r²SCAN+rVV10 top, began as the route by the layered hexagonal structure, taken by single columns. It has 17 high summits in PET-MAD, of which r²SCAN+rVV10 refined 1.", "barrier_meV_per_formula_unit": {"r²SCAN+rVV10": 71.1, "r²SCAN": 69.1, "PBEsol": 67.5, "LDA": 69.5, "HSE06": 68.8, "r²SCAN+rVV10 in VASP": 71.6}, "r²SCAN+rVV10": {"barrier_eV_per_cell": 3.41, "barrier_over_the_lowest_uniform_one": 0.57, "columns_at_the_top": {"under a fifth of the way": 7, "on their way": 2, "over four fifths of the way": 15}}, "top": {"r²SCAN+rVV10": {"a_A": 3.239, "c_A": 4.998, "c_over_a": 1.543, "mean_u": 0.5339, "least_and_most_buckling_of_a_column_A": [-0.63, 0.61], "volume_per_cation_site_A3": 22.7, "by_element": {"Al": {"coordination": 3.9, "bond_A": 1.89, "bader_charge_e": 2.5}, "Sc": {"coordination": 4.1, "bond_A": 2.073, "bader_charge_e": 1.9}, "N": {"coordination": 3.7, "bond_A": 1.923, "bader_charge_e": -2.35}, "O": {"coordination": 2.7, "bond_A": 1.874, "bader_charge_e": -1.6}}}, "gap_eV": {"r²SCAN+rVV10": 3.52, "HSE06": 4.39}}}, "changes": {"from": "AlN with Sc on 25% of the cation sites, stress-free", "the barrier to uniform reversal by the layered hexagonal structure, in meV per formula unit": {"r²SCAN+rVV10": 7.0, "r²SCAN": 7.4, "PBEsol": 7.1, "LDA": 6.6, "HSE06": 9.2, "methods_agree_on_the_sign": "yes"}, "the barrier on the lowest free path found, in meV per formula unit": {"r²SCAN+rVV10": -4.1, "r²SCAN": -4.1, "PBEsol": -3.9, "LDA": -3.9, "HSE06": -3.5, "methods_agree_on_the_sign": "yes"}, "the polarisation that reverses by the layered hexagonal structure, in μC/cm²": {"r²SCAN+rVV10": -4.3, "r²SCAN": -4.4, "PBEsol": -4.1, "LDA": -4.0, "methods_agree_on_the_sign": "yes"}}, "r²SCAN+rVV10_structure_at_the_top_by_the_layered_hexagonal_structure": {"cell_A": [[10.112, 0.0, 0.0], [0.0, 11.677, 0.0], [0.0, 0.0, 8.674]], "fractional_positions": {"Al": "0.9957 0.0033 0.9810; 0.1523 0.2479 0.9802; 0.9974 0.1636 0.2326; 0.1654 0.4146 0.2265; 0.9957 0.0014 0.4800; 0.1536 0.2519 0.4799; 0.9920 0.1664 0.7284; 0.1563 0.4152 0.7328; 0.9941 0.4992 0.9740; 0.0027 0.6663 0.2358; 0.1591 0.9178 0.2354; 0.9960 0.4988 0.4867; 0.1617 0.7507 0.4832; 0.9936 0.6651 0.7244; 0.1580 0.9186 0.7252; 0.3273 0.1738 0.2341; 0.5002 0.4145 0.2372; 0.5060 0.2494 0.4821; 0.5107 0.7548 0.9739; 0.5051 0.9190 0.2349; 0.5064 0.7501 0.4867; 0.5065 0.9156 0.7259; 0.8352 0.2491 0.9810; 0.6690 0.1624 0.2387; 0.6735 0.9978 0.4834; 0.8332 0.2489 0.4810; 0.6730 0.1650 0.7246; 0.8362 0.4147 0.7327; 0.6759 0.5035 0.9741; 0.8386 0.7495 0.9819; 0.8394 0.9169 0.2368; 0.6736 0.5013 0.4896; 0.8368 0.7507 0.4791; 0.6775 0.6711 0.7314; 0.8391 0.9146 0.7242", "Sc": "0.1552 0.7541 0.9744; 0.3306 0.9999 0.9801; 0.5039 0.2526 0.9831; 0.3331 0.9972 0.4758; 0.3251 0.1717 0.7240; 0.5012 0.4208 0.7281; 0.3349 0.6616 0.2203; 0.3255 0.4918 0.4724; 0.3332 0.6642 0.7314; 0.6769 0.9976 0.9763; 0.8357 0.4141 0.2272; 0.6699 0.6685 0.2274", "N": "0.9991 0.0020 0.2180; 0.1578 0.2502 0.2124; 0.9959 0.1644 0.4649; 0.1451 0.4097 0.4636; 0.9972 0.0037 0.7115; 0.1455 0.2554 0.7161; 0.9928 0.1647 0.9648; 0.0121 0.5067 0.2072; 0.1571 0.7554 0.2187; 0.9994 0.6622 0.4695; 0.1518 0.9127 0.4660; 0.9974 0.5005 0.7206; 0.1525 0.7543 0.7123; 0.9866 0.6580 0.9591; 0.1517 0.9253 0.9617; 0.3326 0.0018 0.2221; 0.5025 0.2473 0.2261; 0.3274 0.1817 0.4626; 0.5171 0.4131 0.4712; 0.3320 0.9895 0.7153; 0.5110 0.2437 0.7114; 0.3185 0.1772 0.9700; 0.3332 0.4822 0.2271; 0.5020 0.7618 0.2092; 0.3348 0.6778 0.4674; 0.5146 0.9117 0.4688; 0.3164 0.4908 0.7144; 0.5157 0.7523 0.7180; 0.5046 0.9116 0.9590; 0.6713 0.9986 0.2239; 0.8326 0.2378 0.2191; 0.6693 0.1634 0.4688; 0.8338 0.4164 0.4727; 0.6737 0.9991 0.7101; 0.8326 0.2506 0.7114; 0.6787 0.1708 0.9621; 0.8346 0.4129 0.9617; 0.6575 0.4947 0.2088; 0.8483 0.7559 0.2201; 0.6707 0.6656 0.4718; 0.8362 0.9157 0.4671; 0.6824 0.5088 0.7220; 0.8369 0.7527 0.7090; 0.6735 0.6694 0.9617; 0.8490 0.9078 0.9621", "O": "0.1349 0.4024 0.9615; 0.5270 0.4203 0.9671; 0.3455 0.6912 0.9644"}}, "run_times": ["one route's r²SCAN+rVV10 relaxations and elastic bands in our DFT code, with starts and steps from PET-MAD (95 atoms): 552 s on 8 vCPUs (AMD EPYC).", "a search for paths with PET-MAD, and its r²SCAN+rVV10 saddles in our DFT code, 2 runs (95 atoms): 5,716 to 13,394 s each on 8 vCPUs (Intel Xeon).", "r²SCAN+rVV10 single points in our DFT code, with a search for lower electronic states and Bader charges (95 atoms): 909 s on 8 vCPUs (Intel Xeon).", "the phases, bands and saddle relaxed again in r²SCAN, in our DFT code, with steps from PET-MAD (95 atoms): 441 s on 8 vCPUs (AMD EPYC).", "r²SCAN single points in our DFT code, with a search for lower electronic states (95 atoms): 542 s on 8 vCPUs (Intel Xeon).", "the phases, bands and saddle relaxed again in PBEsol, in our DFT code, with steps from PET-MAD (95 atoms): 874 s on 8 vCPUs (Intel Xeon).", "PBEsol single points in our DFT code, with a search for lower electronic states (95 atoms): 175 s on 8 vCPUs (Intel Xeon).", "the phases, bands and saddle relaxed again in LDA, in our DFT code, with steps from PET-MAD (95 atoms): 386 s on 8 vCPUs (Intel Xeon).", "LDA single points in our DFT code, with a search for lower electronic states (95 atoms): 168 s on 8 vCPUs (Intel Xeon).", "HSE06 single points in our DFT code, with a search for lower electronic states (95 atoms): 1,226 s on 16 vCPUs (Intel Xeon).", "r²SCAN+rVV10 single points in our DFT code, with a search for lower electronic states and Berry phases (95 atoms): 1,555 s on 8 vCPUs (Intel Xeon).", "r²SCAN single points in our DFT code, with a search for lower electronic states and Berry phases (95 atoms): 297 s on 8 vCPUs (AMD EPYC).", "PBEsol single points in our DFT code, with a search for lower electronic states and Berry phases (95 atoms): 205 s on 8 vCPUs (Intel Xeon).", "LDA single points in our DFT code, with a search for lower electronic states and Berry phases (95 atoms): 202 s on 8 vCPUs (Intel Xeon)."]}